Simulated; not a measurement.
{"series": "Ions by the loss of O from IrO2X, in the gas", "what_changes": "the ligand X", "about": "These values are gathered from the members' own records, and the series may have further members that aren't given here. A pair of members is compared in the methods that have both. The methods disagree on it if two put it in opposite orders, each by more than any stated margin, and it's otherwise too close to tell if one is within that margin. Signs are counted likewise. A percentage is null where the mean size is within the margin. Agreement between methods doesn't show that they're right.", "quantities": [{"quantity": "the threshold at 0 K of dissociative attachment, with the electron on what is lost, in eV", "methods_and_checks": ["A threshold is the least energy that an electron has to bring for the parts at rest, with no barrier or resonance calculated, and a negative one means that the step gives out energy. Single points in PySCF, in a triple-zeta basis with diffuse functions (quadruple zeta for CCSD(T)), on ωB97X-D3(BJ) structures, with a shared spin–orbit shift and, unless the value is vertical, zero-point energy. A member may never have been made. Each ion has the lowest form that any start reached. Other isomers weren't searched for, and may lie lower. Thresholds of attachment aren't checked against measurements."], "members": [{"member": "e⁻ + IrO2H → Ir(O)H + O⁻ (X = H)", "note": "ωB97M-V is 0.53 eV from CCSD(T) for this value, so the main value is unsure. CCSD(T) is unsure, since its triples move it by 0.69 eV for this value.", "ωB97M-V": 4.19, "PBE0-D3(BJ)": 4.33, "r²SCAN-D4": 4.64, "B2GP-PLYP-D3(BJ)": 4.88, "CCSD(T)": 4.73}, {"member": "e⁻ + IrO2F → IrOF + O⁻ (X = F)", "ωB97M-V": 2.57, "PBE0-D3(BJ)": 2.91, "r²SCAN-D4": 3.28, "B2GP-PLYP-D3(BJ)": 3.18, "CCSD(T)": 2.89}, {"member": "e⁻ + IrO2Cl → IrOCl + O⁻ (X = Cl)", "note": "ωB97M-V is 0.35 eV from CCSD(T) for this value, so the main value is unsure. In the reference determinant of CCSD(T), IrOCl is a mixture of spins (⟨S²⟩ is 0.26, against 0.00 for a pure singlet), which makes CCSD(T) less sure.", "ωB97M-V": 3.09, "PBE0-D3(BJ)": 3.4, "r²SCAN-D4": 3.74, "B2GP-PLYP-D3(BJ)": 3.68, "CCSD(T)": 3.44}, {"member": "e⁻ + IrO2Br → IrOBr + O⁻ (X = Br)", "note": "ωB97M-V is 0.38 eV from CCSD(T) for this value, so the main value is unsure. In the reference determinant of CCSD(T), IrOBr is a mixture of spins (⟨S²⟩ is 0.41, against 0.00 for a pure singlet), which makes CCSD(T) less sure.", "ωB97M-V": 3.24, "PBE0-D3(BJ)": 3.53, "r²SCAN-D4": 3.85, "B2GP-PLYP-D3(BJ)": 3.84, "CCSD(T)": 3.62}, {"member": "e⁻ + IrO2I → IrOI + O⁻ (X = I)", "note": "The methods disagree on the spin of IrOI: the triplet is lower in PBE0-D3(BJ), by up to 0.02 eV. The relaxed IrOI is taken as the singlet in every method. ωB97M-V is 0.44 eV from CCSD(T) for this value, so the main value is unsure. Its own record has more doubts.", "ωB97M-V": 3.47, "PBE0-D3(BJ)": 3.73, "r²SCAN-D4": 4.05, "B2GP-PLYP-D3(BJ)": 4.26, "CCSD(T)": 3.91}, {"member": "e⁻ + IrO2(OH) → IrO(OH) + O⁻ (X = OH, hydroxo)", "ωB97M-V": 2.82, "PBE0-D3(BJ)": 3.14, "r²SCAN-D4": 3.51, "B2GP-PLYP-D3(BJ)": 3.37, "CCSD(T)": 3.13}], "agreement": {"margin": 0.05, "all methods": {"on_each_member's_sign": {"agree": 6, "disagree": 0}, "on_each_pair's_order": {"agree": 15, "disagree": 0}}, "PBE0-D3(BJ) against ωB97M-V": {"on_each_member's_sign": {"agree": 6, "disagree": 0}, "on_each_pair's_order": {"agree": 15, "disagree": 0}, "mean_difference": 0.277, "mean_absolute_difference_as_percent_of_the_mean_size": 8.6, "mean_absolute_difference_in_changes_between_members_as_percent_of_their_mean_size": 11.8}, "r²SCAN-D4 against ωB97M-V": {"on_each_member's_sign": {"agree": 6, "disagree": 0}, "on_each_pair's_order": {"agree": 15, "disagree": 0}, "mean_difference": 0.615, "mean_absolute_difference_as_percent_of_the_mean_size": 19.0, "mean_absolute_difference_in_changes_between_members_as_percent_of_their_mean_size": 16.4}, "B2GP-PLYP-D3(BJ) against ωB97M-V": {"on_each_member's_sign": {"agree": 6, "disagree": 0}, "on_each_pair's_order": {"agree": 15, "disagree": 0}, "mean_difference": 0.638, "mean_absolute_difference_as_percent_of_the_mean_size": 19.8, "mean_absolute_difference_in_changes_between_members_as_percent_of_their_mean_size": 14.8}, "CCSD(T) against ωB97M-V": {"on_each_member's_sign": {"agree": 6, "disagree": 0}, "on_each_pair's_order": {"agree": 15, "disagree": 0}, "mean_difference": 0.39, "mean_absolute_difference_as_percent_of_the_mean_size": 12.1, "mean_absolute_difference_in_changes_between_members_as_percent_of_their_mean_size": 15.1}}}, {"quantity": "the threshold at 0 K of dissociative ionisation, in eV", "methods_and_checks": ["A threshold is the least energy that an electron has to bring for the parts at rest, with no barrier or resonance calculated, and a negative one means that the step gives out energy. Single points in PySCF, in a triple-zeta basis with diffuse functions (quadruple zeta for CCSD(T)), on ωB97X-D3(BJ) structures, with a shared spin–orbit shift and, unless the value is vertical, zero-point energy. A member may never have been made. Each ion has the lowest form that any start reached. Other isomers weren't searched for, and may lie lower. The check that follows covers only the members that are marked as within it. On 16 measured thresholds of dissociative ionisation (of halomethanes, three hydrides and three carbonyls), ωB97M-V is off by a mean of 0.25 eV (2.1%), which passes the limit of 3% that was set beforehand, as do its trends."], "members": [{"member": "e⁻ + IrO2H → Ir(O)H⁺ + O + 2 e⁻ (X = H)", "note": "ωB97M-V is 0.49 eV from CCSD(T) for this value, so the main value is unsure. CCSD(T) is unsure, since its triples move it by 1.04 eV for this value.", "ωB97M-V": 15.01, "PBE0-D3(BJ)": 15.0, "r²SCAN-D4": 15.47, "B2GP-PLYP-D3(BJ)": 15.73, "CCSD(T)": 15.5}, {"member": "e⁻ + IrO2F → IrOF⁺ + O + 2 e⁻ (X = F)", "note": "ωB97M-V is 0.36 eV from CCSD(T) for this value, so the main value is unsure. CCSD(T) is unsure, since its triples move it by 0.73 eV for this value. Its own record has more doubts.", "ωB97M-V": 14.61, "PBE0-D3(BJ)": 14.82, "r²SCAN-D4": 15.36, "B2GP-PLYP-D3(BJ)": 15.36, "CCSD(T)": 14.97}, {"member": "e⁻ + IrO2Cl → IrOCl⁺ + O + 2 e⁻ (X = Cl)", "note": "ωB97M-V is 0.36 eV from CCSD(T) for this value, so the main value is unsure. CCSD(T) is unsure, since its triples move it by 0.69 eV for this value. Its own record has more doubts.", "ωB97M-V": 14.63, "PBE0-D3(BJ)": 14.74, "r²SCAN-D4": 15.18, "B2GP-PLYP-D3(BJ)": 15.25, "CCSD(T)": 14.99}, {"member": "e⁻ + IrO2Br → IrOBr⁺ + O + 2 e⁻ (X = Br)", "note": "CCSD(T) is unsure, since its triples move it by 0.69 eV for this value. In the reference determinant of CCSD(T), IrOBr⁺ is a mixture of spins (⟨S²⟩ is 0.95, against 0.75 for a pure doublet), which makes CCSD(T) and B2GP-PLYP-D3(BJ) less sure.", "ωB97M-V": 14.53, "PBE0-D3(BJ)": 14.58, "r²SCAN-D4": 14.97, "B2GP-PLYP-D3(BJ)": 15.14, "CCSD(T)": 14.87}, {"member": "e⁻ + IrO2I → IrOI⁺ + O + 2 e⁻ (X = I)", "note": "CCSD(T) is unsure, since its triples move it by 0.75 eV for this value. The quartet of IrOI⁺ lies too close to its doublet to be sure of its spin. Its own record has more doubts.", "ωB97M-V": 14.3, "PBE0-D3(BJ)": 14.26, "r²SCAN-D4": 14.59, "B2GP-PLYP-D3(BJ)": 14.92, "CCSD(T)": 14.64}, {"member": "e⁻ + IrO2(OH) → IrO(OH)⁺ + O + 2 e⁻ (X = OH, hydroxo)", "note": "CCSD(T) is unsure, since its triples move it by 0.65 eV for this value.", "ωB97M-V": 13.95, "PBE0-D3(BJ)": 14.13, "r²SCAN-D4": 14.66, "B2GP-PLYP-D3(BJ)": 14.43, "CCSD(T)": 14.27}], "agreement": {"margin": 0.05, "all methods": {"on_each_member's_sign": {"agree": 6, "disagree": 0}, "on_each_pair's_order": {"agree": 13, "disagree": 1, "too_close_to_tell": 1}}, "PBE0-D3(BJ) against ωB97M-V": {"on_each_member's_sign": {"agree": 6, "disagree": 0}, "on_each_pair's_order": {"agree": 14, "disagree": 0, "too_close_to_tell": 1}, "mean_difference": 0.0833, "mean_absolute_difference_as_percent_of_the_mean_size": 0.7, "mean_absolute_difference_in_changes_between_members_as_percent_of_their_mean_size": 29.5}, "r²SCAN-D4 against ωB97M-V": {"on_each_member's_sign": {"agree": 6, "disagree": 0}, "on_each_pair's_order": {"agree": 13, "disagree": 1, "too_close_to_tell": 1}, "mean_difference": 0.533, "mean_absolute_difference_as_percent_of_the_mean_size": 3.7, "mean_absolute_difference_in_changes_between_members_as_percent_of_their_mean_size": 50.2}, "B2GP-PLYP-D3(BJ) against ωB97M-V": {"on_each_member's_sign": {"agree": 6, "disagree": 0}, "on_each_pair's_order": {"agree": 14, "disagree": 0, "too_close_to_tell": 1}, "mean_difference": 0.633, "mean_absolute_difference_as_percent_of_the_mean_size": 4.4, "mean_absolute_difference_in_changes_between_members_as_percent_of_their_mean_size": 26.4}, "CCSD(T) against ωB97M-V": {"on_each_member's_sign": {"agree": 6, "disagree": 0}, "on_each_pair's_order": {"agree": 14, "disagree": 0, "too_close_to_tell": 1}, "mean_difference": 0.368, "mean_absolute_difference_as_percent_of_the_mean_size": 2.5, "mean_absolute_difference_in_changes_between_members_as_percent_of_their_mean_size": 14.6}}}, {"quantity": "the threshold at 0 K of dissociative attachment, with the electron on what remains, in eV", "methods_and_checks": ["A threshold is the least energy that an electron has to bring for the parts at rest, with no barrier or resonance calculated, and a negative one means that the step gives out energy. Single points in PySCF, in a triple-zeta basis with diffuse functions (quadruple zeta for CCSD(T)), on ωB97X-D3(BJ) structures, with a shared spin–orbit shift and, unless the value is vertical, zero-point energy. A member may never have been made. Each ion has the lowest form that any start reached. Other isomers weren't searched for, and may lie lower. Thresholds of attachment aren't checked against measurements."], "members": [{"member": "e⁻ + IrO2H → Ir(O)H⁻ + O (X = H)", "note": "ωB97M-V is 0.39 eV from CCSD(T) for this value, so the main value is unsure. CCSD(T) is unsure, since its triples move it by 0.73 eV for this value.", "ωB97M-V": 3.59, "PBE0-D3(BJ)": 3.72, "r²SCAN-D4": 4.15, "B2GP-PLYP-D3(BJ)": 4.21, "CCSD(T)": 3.99}, {"member": "e⁻ + IrO2F → IrOF⁻ + O (X = F)", "note": "CCSD(T) is unsure, since its triples move it by 0.85 eV for this value.", "ωB97M-V": 1.56, "PBE0-D3(BJ)": 1.79, "r²SCAN-D4": 2.35, "B2GP-PLYP-D3(BJ)": 2.23, "CCSD(T)": 1.9}, {"member": "e⁻ + IrO2Cl → IrOCl⁻ + O (X = Cl)", "note": "ωB97M-V is 0.38 eV from CCSD(T) for this value, so the main value is unsure. CCSD(T) is unsure, since its triples move it by 0.84 eV for this value. Its own record has more doubts.", "ωB97M-V": 1.87, "PBE0-D3(BJ)": 2.11, "r²SCAN-D4": 2.63, "B2GP-PLYP-D3(BJ)": 2.64, "CCSD(T)": 2.24}, {"member": "e⁻ + IrO2Br → IrOBr⁻ + O (X = Br)", "note": "ωB97M-V is 0.40 eV from CCSD(T) for this value, so the main value is unsure. CCSD(T) is unsure, since its triples move it by 0.84 eV for this value. Its own record has more doubts.", "ωB97M-V": 1.98, "PBE0-D3(BJ)": 2.22, "r²SCAN-D4": 2.74, "B2GP-PLYP-D3(BJ)": 2.79, "CCSD(T)": 2.38}, {"member": "e⁻ + IrO2I → IrOI⁻ + O (X = I)", "note": "The methods disagree on the spin of IrOI⁻: the quartet is lower in ωB97M-V, by up to 0.02 eV. The relaxed IrOI⁻ is taken as the doublet in every method. ωB97M-V is 0.44 eV from CCSD(T) for this value, so the main value is unsure. Its own record has more doubts.", "ωB97M-V": 2.16, "PBE0-D3(BJ)": 2.4, "r²SCAN-D4": 2.9, "B2GP-PLYP-D3(BJ)": 3.02, "CCSD(T)": 2.61}, {"member": "e⁻ + IrO2(OH) → IrO(OH)⁻ + O (X = OH, hydroxo)", "note": "CCSD(T) is unsure, since its triples move it by 0.79 eV for this value.", "ωB97M-V": 2.33, "PBE0-D3(BJ)": 2.55, "r²SCAN-D4": 3.1, "B2GP-PLYP-D3(BJ)": 2.95, "CCSD(T)": 2.64}], "agreement": {"margin": 0.05, "all methods": {"on_each_member's_sign": {"agree": 6, "disagree": 0}, "on_each_pair's_order": {"agree": 14, "disagree": 1}}, "PBE0-D3(BJ) against ωB97M-V": {"on_each_member's_sign": {"agree": 6, "disagree": 0}, "on_each_pair's_order": {"agree": 15, "disagree": 0}, "mean_difference": 0.217, "mean_absolute_difference_as_percent_of_the_mean_size": 9.6, "mean_absolute_difference_in_changes_between_members_as_percent_of_their_mean_size": 5.3}, "r²SCAN-D4 against ωB97M-V": {"on_each_member's_sign": {"agree": 6, "disagree": 0}, "on_each_pair's_order": {"agree": 15, "disagree": 0}, "mean_difference": 0.73, "mean_absolute_difference_as_percent_of_the_mean_size": 32.5, "mean_absolute_difference_in_changes_between_members_as_percent_of_their_mean_size": 10.6}, "B2GP-PLYP-D3(BJ) against ωB97M-V": {"on_each_member's_sign": {"agree": 6, "disagree": 0}, "on_each_pair's_order": {"agree": 14, "disagree": 1}, "mean_difference": 0.725, "mean_absolute_difference_as_percent_of_the_mean_size": 32.2, "mean_absolute_difference_in_changes_between_members_as_percent_of_their_mean_size": 16.0}, "CCSD(T) against ωB97M-V": {"on_each_member's_sign": {"agree": 6, "disagree": 0}, "on_each_pair's_order": {"agree": 14, "disagree": 0, "too_close_to_tell": 1}, "mean_difference": 0.378, "mean_absolute_difference_as_percent_of_the_mean_size": 16.8, "mean_absolute_difference_in_changes_between_members_as_percent_of_their_mean_size": 7.8}}}]}